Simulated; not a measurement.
{"formula": "SrMg3SiN4", "space_group": "I4_1/a", "property": "point defect", "of": {"defect": "Mg vacancy", "site": ["Mg", "16f", 0.0213, 0.4104, 0.5604]}, "method": {"name": "r²SCAN supercell at one k-point, searched from several starting structures in PBEsol, corrected for its size, and set against HSE06's band edges", "program": "VASP 6.6.1, with our DFT code for the band edges and the permittivity, and pydefect 0.10.1 for the correction", "known_error": "This sort of defect wasn't checked systematically, but donors' levels deeper than 0.1 eV were 0.4 eV from measured ones on average, and anion vacancies' 0.6 eV, and localised holes were up to 0.8 eV too deep; formation energies were 0.5 eV off for Schottky and Frenkel pairs, nearly all in halides, and a like calculation of neutral oxygen vacancies was 0.8 eV off."}, "notes": ["At a charge of 0 or above, the vacancy's holes can bond the anions around it in many ways. So further starting structures brought those anions together, or moved one towards the empty site. The most promising new structures, if any, were also relaxed in r²SCAN, and count where it finds them clearly lower. A still lower one isn't ruled out.", "The remaining notes are on the crystal's structure and ground state.", "The gap in r²SCAN is typically 20 to 30% too narrow, by our tests."], "caution": "Some of these results are doubtful; see the notes after them.", "structure": {"origin_choice": 2, "cell": {"a": 11.519, "c": 13.543}, "sites": [["Sr", "16f", 0.2393, 0.0113, 0.3248], ["Mg", "16f", 0.0032, 0.3898, 0.8204], ["Mg", "16f", 0.0213, 0.4104, 0.5604], ["Mg", "16f", 0.0264, 0.4044, 0.0621], ["Si", "16f", 0.0358, 0.427, 0.3064], ["N", "16f", 0.0436, 0.096, 0.4171], ["N", "16f", 0.0531, 0.0767, 0.2001], ["N", "16f", 0.0804, 0.0749, 0.6856], ["N", "16f", 0.0934, 0.086, 0.9485]], "relaxed_in": "r²SCAN", "starting_structure": "a measured one from the Crystallography Open Database"}, "values": {"host_band_gap_eV": 3.76, "stable_charges": null, "transition_levels": [{"charges": "0/-1", "above_valence_band_eV": null, "below_conduction_band_eV": null}, {"charges": "-1/-2", "above_valence_band_eV": 1.23, "below_conduction_band_eV": 2.53, "kind": "hole localised at the defect"}], "formation_energy_with_fermi_level_at_valence_band_top_eV": {"+4": 1.44, "+3": 2.07, "+2": 2.76, "0": null, "-1": 5.11, "-2": 6.34}, "formation_energy_with_fermi_level_in_mid_gap_eV": 2.58, "growth_for_these_energies": {"favours_the_defect": "most", "chemical_potentials_from_elements_at_0_K_eV": {"Mg": -1.0}, "in_equilibrium_with": ["N₂ gas at 1000 K and 1 bar", "solid SrSiN₂ from the Materials Project"]}, "opposite_growth": {"chemical_potentials_from_elements_at_0_K_eV": {"Mg": 0.0}, "in_equilibrium_with": ["solid Mg₃N₂ from the Materials Project", "solid SrMgSi (structure by analogy)"], "adds_to_formation_energy_eV": 1.0}, "unpaired_electrons": {"-1": 1, "-2": 0}, "capture_of_a_carrier": {"charge_before": -1, "captures": "electron", "zero_phonon_line_eV": 2.53, "relaxation_energy_eV": 0.71, "mean_phonon_energy_meV": 68, "huang_rhys_factor": 10.4, "classical_barrier_to_nonradiative_capture_eV": 1.18, "emission_peak_if_radiative_eV": 1.82, "emission_width_at_300_K_eV": 0.55}}, "ground_state": {"method": "r²SCAN", "program": "our DFT code", "energy_above_hull_meV_per_atom": 0, "magnetic_order": "none"}, "notes_on_the_results": {"notes": ["Charges from +4 to −2 were calculated, in a supercell of 72 atoms whose images lie 10.6 Å apart. There, at one mean-value k-point, away from Γ, VASP relaxed 55 defect structures with PBEsol, and then, with r²SCAN, the best at each charge that the defect held. A relaxation stops, often at its first step in the second functional, once it is predicted to gain under 4 meV more in the first or 8 meV in the second, and that gain is counted. One that runs out of steps may have up to 50 meV left. The size correction (after Kumagai and Oba) uses a static permittivity of 16.7 to 17.1 by axis. Of three sites it is on the one that is lowest at a charge of −2, by 0.40 and 0.67 eV in PBEsol. Its other charges were started only there, and on another site its levels may differ.", "Aligned by the mean electrostatic potential, HSE06's valence-band top lies 0.59 eV below r²SCAN's, and its conduction-band bottom level with r²SCAN's, whose gap is 3.17 eV with the supercell's settings. Unless it is said below, a deep level stays put while those edges move, so its depth changes by that edge's shift.", "The level (0/−1) isn't given: a further hole may well be held like the one before it, but this method can't show how deeply. At the level (−1/−2) the hole is localised on a pair of N that were 2.82 Å apart. Its energy is taken from the orbital that it empties, in the distorted cell with that orbital filled, since r²SCAN would spread it out, and moves with the valence-band top from r²SCAN to HSE06.", "At a charge of −2, its 4 nearest N (at first 2.00 to 2.18 Å away) move by 0.1 to 0.3 Å outwards. At a charge of +2, one N atom nearby moves 2.2 Å, into the empty site, and then has 1 N at 1.31 Å. At a charge of +3, with one unpaired electron and 80% of the atoms' spin on two N, one N atom nearby moves 2.0 Å, into the empty site, and then has 1 N at 1.20 Å. At a charge of +4, one N atom nearby moves 1.9 Å, into the empty site, and then has 1 N at 1.29 Å, while one other N atom moves 1.7 Å towards the site, and 3 atoms have between them formed 2 N–N bonds of 1.29 to 1.40 Å. At a charge of −1 the defect has the localised hole. It is shared by two N, which close from 2.82 to 2.65 Å and hold 47% and 31% of its orbital.", "At a charge of −1 the defect can capture an electron from the conduction-band bottom, which frees 2.53 eV. The atoms then move, by 1.9 amu^½ Å in mass-weighted distance, and give 0.71 eV to phonons, so the emission peaks at 1.82 eV. Of that relaxation, 0.26 eV is the correction for the cell's size, mostly for the ions' polarisation beyond it. The motion and its forces are only those within the cell. By the forces that set off that motion, the phonons' mean energy is 68 meV, and so the Huang–Rhys factor is 10. That makes the band 0.52 eV wide at half its height in the cold, and 0.55 eV at 300 K. The two states' parabolas cross 1.2 eV up, which is the classical barrier to capture without light. Any error in HSE06's gap passes into these energies. Stiff modes rule the phonons' mean energy, so the Huang–Rhys factor is a lower bound. In our tests in GaN, this method's emission peaks were 0.15 to 0.9 eV too low.", "These further numbers aren't settled. By r²SCAN's own states, at +4, +3, +2, +1, 0, −1 and −2, without the trapped one, (0/−1) lies 0.61 eV inside the valence band, and (+2/−1) lies 0.80 eV above the valence-band top. A carrier in a wide orbital is counted from its band edge there, and moves with it from r²SCAN to HSE06. The energy of so spread a hole depends on the cell. At its one k-point, the perfect crystal's highest filled level lies 0.12 eV below the valence-band top.", "With the Fermi level at the valence-band top, Si on Mg's site and a distant vacancy of Si together cost 1.1 eV less, so there this vacancy may turn into such a pair. By this method a hole also traps itself in the perfect crystal, by perhaps 0.16 eV, so no more than the rest of its depth binds it to the defect. Whether a charge more positive than 0 is stable isn't known, since that turns on an energy that this method can't give.", "These numbers aren't settled, and are only for information. The charges that came out stable are +4, +3, +2, −1 and −2. With the Fermi level at the valence-band top, the formation energy came out at 3.61 eV at a charge of +1 and 5.00 eV or less at 0. A bound isn't a run's energy, but that of the next charge with a weakly bound carrier added. Counted from the valence-band top, the runs put the level (+4/+3) at 0.64 eV, the level (+3/+2) at 0.69 eV and the level (+2/−1) at 0.78 eV.", "N₂ is taken as no richer than at 1000 K and 1 bar, and all else is at 0 K. With the Fermi level less than 0.59 eV below the conduction-band bottom its energy is below zero, so it would form until it had pushed the Fermi level back.", "The size correction reaches 1.6 eV, so the energy at a charge of +4 is less sure. Only the nearest neighbours are listed, so longer bonds may be left out. HSE06 often makes so wide a gap too narrow, by a few tenths of an eV or, in the widest, by over 2 eV, so levels may lie further from one edge or both than is given, and one just inside the true gap may be missed. The edges' error also passes into the formation energies of charged states, and of those with a shallow or localised carrier."]}, "run_times": {"this_property": ["Our DFT code, r²SCAN single point (72 atoms, 16 k-points): 28 s on 4 vCPUs (Intel Xeon 6975P-C).", "Our DFT code, HSE06 single point with band energies (72 atoms, 2×2×2 k-mesh, bands at 2 k-points): 3.5 min on 32 vCPUs (AMD EPYC).", "Our DFT code, r²SCAN single point with band energies (72 atoms, 3×3×3 k-mesh, bands at 4 k-points): 13 s on 16 vCPUs (AMD EPYC).", "Our DFT code, r²SCAN DFPT Γ-point phonons, permittivity and Born charges with their ground state (72 atoms, 16 k-points, further k-points of its own for the field's response): 5.7 min on 16 vCPUs (AMD EPYC).", "pydefect, finite-size charge corrections, 60 runs: 2 to 4 s each on 4 vCPUs, summing to 2.6 min.", "Its runs, timed or not, include those on the perfect crystal, and any on an element, but not those behind its hull of competing phases."]}}